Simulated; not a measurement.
{"material": "amorphous Al₃₆Si₃₄Y₃₀ oxynitride with 11% N", "nominal_atomic_percent": {"Al": 13.94, "N": 6.74, "O": 54.54, "Si": 13.16, "Y": 11.61}, "how_its_cells_were_made": "The learned potential PET-MAD-S 1.6 cooled 6 melts of about 99 atoms (starting temperature 3800 to 4400 K) at 83 to 97 K/ps, with its pressure corrected to DFT's, to 45% of their starting temperature, and then to 300 K in a few ps. VASP, in r²SCAN+rVV10 without spin, then relaxed each glass's atoms and volume at 0 K. Springs kept the hot anions from pairing. So fast a quench leaves more disorder than a real glass has, and the composition may really crystallise or unmix.", "cell": "Number 3 of 6. One cell's values scatter about the glass's.", "atoms_in_the_cell": {"Al": 14, "N": 7, "O": 53, "Si": 13, "Y": 11}, "structure": {"method": "A learned potential's quench, last relaxed in r²SCAN+rVV10 by our DFT code.", "cubic_cell_side_angstrom": 10.765, "positions_angstrom": {"Al": [[6.71, 9.56, 3.33], [0.43, 3.67, 9.7], [7.32, 4.27, 9.33], [1.91, 4.58, 6.9], [1.8, 2.95, 1.32], [0.07, 9.76, 4.56], [0.8, 0.76, 8.81], [0.49, 1.43, 2.91], [1.92, 1.59, 5.71], [3.93, 10.04, 4.49], [5.3, 1.09, 2.06], [3.03, 7.93, 8.72], [10.7, 9.15, 7.28], [0.61, 8.18, 10.19]], "N": [[7.54, 0.16, 4.3], [4.1, 4.91, 4.13], [1.75, 1.18, 1.63], [0.43, 9.71, 0.34], [5.49, 1.6, 8.45], [8.52, 3.72, 8.04], [3.12, 8.26, 4.38]], "O": [[10.45, 4.64, 0.14], [10.54, 2.07, 9.41], [9.64, 0.66, 2.59], [3.37, 3.93, 7.7], [1.66, 3.39, 5.61], [9.43, 8.05, 6.86], [5.52, 4.85, 1.91], [7.23, 0.25, 10.02], [9.81, 10.34, 5.89], [4.8, 2.49, 2.92], [5.71, 4.74, 8.89], [4.94, 1.27, 0.33], [9.32, 6.2, 8.52], [6.77, 5.24, 4.54], [2.2, 0.4, 9.82], [5.78, 3.27, 5.79], [10.26, 10.5, 8.33], [1.0, 9.3, 3.05], [7.09, 2.81, 10.37], [1.03, 8.81, 5.85], [7.31, 6.85, 6.74], [1.05, 8.28, 8.47], [5.05, 10.35, 3.03], [2.38, 7.68, 10.41], [0.83, 6.73, 3.64], [8.17, 1.55, 6.4], [7.07, 1.45, 2.0], [4.93, 7.77, 0.99], [1.97, 6.15, 6.05], [1.82, 1.38, 7.48], [8.9, 5.65, 2.17], [3.44, 0.85, 5.2], [4.95, 5.71, 6.54], [6.58, 7.95, 4.01], [2.75, 7.29, 2.06], [5.15, 9.79, 5.67], [0.8, 0.79, 4.54], [10.03, 7.26, 0.28], [0.49, 4.49, 8.06], [9.61, 5.15, 5.99], [2.0, 3.31, 10.35], [0.59, 3.2, 2.7], [7.3, 10.08, 6.95], [4.62, 8.76, 9.13], [2.91, 4.13, 2.01], [3.16, 9.74, 1.02], [3.33, 8.25, 7.01], [7.53, 8.12, 8.97], [9.46, 8.7, 3.93], [8.42, 2.79, 3.63], [7.95, 5.27, 10.68], [7.41, 9.29, 1.71], [3.5, 6.24, 8.66]], "Si": [[8.37, 7.35, 7.85], [6.15, 1.47, 9.99], [1.81, 10.64, 0.6], [1.83, 7.93, 3.26], [4.45, 5.16, 8.02], [9.66, 4.88, 7.62], [5.35, 4.75, 5.26], [4.36, 4.0, 2.71], [3.38, 8.16, 0.81], [9.38, 5.77, 0.61], [8.26, 10.75, 5.84], [8.2, 1.24, 3.16], [2.35, 7.76, 5.85]], "Y": [[6.35, 9.02, 10.5], [8.01, 3.58, 5.66], [5.6, 1.08, 6.31], [5.67, 8.37, 7.14], [3.42, 2.09, 9.06], [7.46, 3.91, 1.78], [1.64, 4.76, 3.87], [5.03, 6.85, 3.05], [8.51, 6.96, 4.77], [9.63, 9.13, 1.79], [8.62, 1.32, 8.59]]}}, "density": {"method": "The volume that VASP's r²SCAN+rVV10 gave after the learned potential's quench.", "known_error": "It was 4% from the measured density (root mean square) in 45 oxide glasses and dense films.", "g_per_cm3": 3.55}, "thermal_conductivity": {"method": "Calculated by the harmonic theory of Allen and Feldman, in r²SCAN+rVV10 without spin, by our plane-wave PAW DFT code. That relaxed the cell's atoms again at its volume, to 0.003 eV/Å, and found its force constants by perturbation theory, at 500 eV and Γ. They were interpolated to 4×4×4 wavevectors, with the long-ranged forces of the Born charges. A mode's diffusivity sums its couplings to the others by the heat flux, and we gave that sum's delta function a Gaussian's standard deviation of 1.4 meV, which is four spacings of the lower half of the modes. The modes have Bose–Einstein statistics, and the structure is frozen at every temperature. Anharmonicity, the long free paths of sound waves, any electrons' heat and a film's interfaces are left out.", "known_error": "It usually reads low, and it failed its check on films. For about 55 bulk oxide glasses at room temperature, it gave a median 0.8 of the measured value, and 0.65 to 1.1 for eight in ten. About a quarter of those were measured as diffusivities, which we multiplied by our own heat capacities. For 19 oxide and nitride films the median was 0.8 too, but that range was 0.5 to 1.6, and it predicted the changes between one laboratory's films no better than assuming none. In–Zn and In–Ga–Zn oxides read 0.45 to 0.75, and no oxide of Hf or Zr could be checked. Other temperatures are nearly unchecked, and the cold values can be much lower still, as Si₃N₄'s was at 100 K.", "at_300_k_w_per_m_k": 0.877, "along_x_y_and_z_at_300_k_w_per_m_k": [0.855, 0.815, 0.961], "by_temperature_w_per_m_k": {"100 K": 0.414, "150 K": 0.591, "200 K": 0.718, "250 K": 0.81, "300 K": 0.877, "400 K": 0.965, "500 K": 1.02, "600 K": 1.05}}, "dielectric_response": {"method": "Perturbation theory in r²SCAN+rVV10 by our DFT code, on a shifted 2×2×2 mesh, with the ions' part from the harmonic modes at Γ. One soft mode can dominate that part in a cell.", "known_error": "These weren't themselves checked against measurements. In 356 oxide cells both constants were a median 2% above those of a method in VASP, whose static constant erred by about 25% against measured oxides. That one was 1.6 to 1.8 times too high for five of nine films with much La or Zr, and only 0.4 to 0.6 of the four highest measured constants, those of Nb₂O₅, SrTa₂O₆, LaLuO₃ and a bismuth borate.", "electronic_dielectric_constant": 3.1, "static_dielectric_constant": 8.84, "mean_born_charges_e": {"Al": 2.78, "N": -2.24, "O": -1.93, "Si": 3.07, "Y": 3.57}}, "run_times": ["r²SCAN+rVV10 relaxation, perturbation theory with a field and Allen–Feldman sums in our DFT code (98 atoms): 411 s on 16 vCPUs (AMD EPYC)."]}